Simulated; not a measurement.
{"material": "amorphous SiO₂/largely crystalline HfO₂ with an oxide layer of 75% Zr and 25% Ca", "family": "dipole layers between amorphous silica and largely crystalline hafnia", "design": {"dopant": "Zr", "codopant": "Ca", "share": 25}, "added_cations_1e14_per_cm2": {"Ca": 1.81, "Zr": 5.44}, "method": "Learned potentials made this structure. NEP89 quenched the two films, and PET-MAD relaxed them, and then, with every mass set to 25 u, melted the middle of the stack at 5000 K, held it at 3200 K for 4.5 ps, cooled it to 1400 K in 9 ps and then to 100 K, and relaxed it. r²SCAN at 500 eV (PAW, Γ point, dipole correction) then relaxed it for up to 12 steps, towards 0.12 eV/Å. Atoms tagged 0 stayed where the potentials put them, and those tagged 2 moved as one body. The undoped stacks' and crystalline oxides' values were calculated beforehand in the DFT code, with the same PAW files. A threshold shift is the vacuum step of a blank, which is the same stack with a layer of HfO₂, less this stack's.", "check_against_measurements": "This method missed its check: for six elements, differences between mean shifts were 0.32 V off, where 0.25 was allowed and predicting no change gives 0.44. That supports a large change's direction, and not its size. The other quantities are unchecked. No measured shift was compared for Ca. No measured shift was compared for Zr.", "limits": "There is no silicon channel, gate metal or fixed charge, and the layer was put at the interface by hand. The potentials have no explicit long-range electrostatics. PET-MAD's energies favour large dipoles more than r²SCAN's do, so it probably exaggerates differences between layers. The slab's free faces can set its gap. The melt's height is fixed by an assumed volume for each oxide, which the added thickness mostly repeats.", "note": "This is one small glass. Its step scatters from glass to glass by 0.6 to 1.2 V, depending on the layer, so only the mean of many is a prediction. A state's shares are as the DFT code divides it among the atoms, and another division would give other shares.", "zero_of_the_shifts": "The blank only adds HfO₂ to HfO₂, which should shift nothing, yet its vacuum step lies 0.26 ± 0.05 V from that of the stack with no layer, for an unknown cause. So the zero of these shifts is unsure by about that much, and those from the blank were mostly more negative than the measured ones.", "threshold_shift_of_all_cells_V": {"mean": -0.308, "standard_error": 0.065, "cells": 126, "mean_from_the_stack_with_no_layer": -0.053}, "r2SCAN": {"vacuum_step_hafnia_less_silica_eV": -1.545, "slab_gap_eV": 3.998, "highest_filled_state_shares": {"Si": 0.0, "O": 0.95, "Hf": 0.03, "Ca": 0.0, "Zr": 0.02}, "lowest_empty_state_shares": {"Si": 0.0, "O": 0.39, "Hf": 0.59, "Ca": 0.0, "Zr": 0.02}, "threshold_shift_V": 0.152, "largest_force_left_eV_per_angstrom": 0.173, "dopants": {"Ca": {"effective_coordination_number": 4.28, "oxygen_bond_angstrom": 2.358, "share_of_its_oxygens_on_Si": 0.33, "share_of_its_oxygens_on_Hf": 0.56}, "Zr": {"effective_coordination_number": 5.02, "oxygen_bond_angstrom": 2.064, "share_of_its_oxygens_on_Si": 0.26, "share_of_its_oxygens_on_Hf": 0.67}}, "Si_O_Si_bridges": 44, "oxygens_on_one_Si": 8, "O_O_bonds": 0}, "structure_from_the_learned_potentials": {"cell_angstrom": [10.5, 10.5, 29.0], "elements": "Si O O O O O O O O O Si Si O Si O O O O O Si O O Si Si Si O O Si O O O O O Si Si Si Si O O O Si O Si O O Si O Si O O O O O O O Si Si O O Si O Si Si O O Si O O O O O Si Hf Hf O Hf Hf O O O Hf O Hf O O O O O O O O O O O Hf Hf O O O O O O O O O O O Hf O O O Hf O Hf Hf O Hf O O Hf O Hf Hf O O Hf O O Hf O O Hf Hf O Hf O O O Hf O Hf O O Hf O Ca O O O Zr O O Zr O O Zr O Zr O O O O Zr Ca Zr O", "tags": "0100100000001111101000011001101000111101010101101010101100100110000111101112121222122222222111221122211212211212121112121222111221112121111212211111111111111111111111", "positions_angstrom": [[1.001, 0.464, 6.196], [0.778, 9.235, 9.973], [0.733, 9.462, 5.569], [10.414, 1.648, 5.854], [2.96, 7.815, 10.375], [9.079, 9.995, 8.533], [3.467, 5.588, 7.408], [7.79, 6.24, 5.208], [2.524, 7.428, 5.583], [0.857, 7.606, 7.521], [3.625, 1.691, 6.659], [9.263, 5.832, 5.79], [8.188, 0.055, 15.972], [4.515, 8.26, 10.519], [0.131, 1.215, 9.941], [9.02, 0.364, 11.811], [4.956, 9.435, 14.622], [1.061, 4.887, 7.757], [2.324, 9.653, 12.211], [0.24, 6.236, 8.15], [2.949, 3.075, 7.146], [9.174, 3.035, 7.887], [0.988, 7.881, 5.918], [6.473, 4.252, 11.327], [3.734, 3.122, 10.611], [4.939, 6.402, 5.26], [7.831, 2.153, 5.83], [1.16, 3.498, 12.143], [10.419, 6.427, 9.693], [4.55, 7.909, 7.34], [4.818, 4.118, 11.322], [6.599, 3.22, 7.887], [0.977, 0.293, 7.802], [2.572, 4.368, 8.02], [9.481, 1.676, 10.96], [0.097, 10.37, 9.065], [0.102, 6.195, 11.29], [7.464, 9.257, 10.469], [10.41, 6.859, 5.198], [4.911, 8.402, 12.068], [3.802, 6.824, 6.375], [8.284, 2.256, 10.027], [9.294, 2.764, 6.264], [7.294, 4.5, 9.932], [5.089, 1.95, 5.992], [7.83, 9.756, 11.993], [3.011, 4.046, 9.502], [7.906, 3.385, 8.864], [2.491, 2.725, 11.582], [3.947, 0.714, 7.893], [6.685, 0.214, 12.744], [9.305, 6.053, 7.415], [4.659, 1.942, 9.978], [6.349, 5.993, 7.37], [4.587, 1.507, 12.688], [6.148, 1.749, 13.036], [7.565, 9.588, 8.864], [6.233, 4.165, 5.433], [1.065, 4.9, 11.355], [6.339, 5.727, 5.763], [6.504, 0.295, 8.638], [4.958, 0.584, 9.124], [1.728, 8.606, 11.13], [2.498, 0.951, 5.748], [7.126, 8.416, 7.844], [6.422, 2.822, 6.3], [9.533, 4.225, 5.538], [9.241, 6.006, 12.081], [5.498, 7.299, 9.647], [6.207, 6.059, 14.834], [4.533, 9.835, 10.039], [5.906, 7.376, 8.075], [1.734, 0.095, 19.316], [9.051, 7.606, 19.607], [0.353, 9.372, 15.386], [8.853, 7.022, 23.373], [5.239, 1.579, 20.116], [1.849, 8.276, 21.789], [3.641, 0.348, 20.082], [1.852, 0.301, 21.984], [3.602, 9.688, 22.273], [5.352, 8.276, 21.791], [10.485, 4.277, 15.118], [0.105, 5.872, 23.797], [3.602, 3.065, 23.744], [8.852, 5.549, 21.987], [0.102, 8.312, 23.746], [5.35, 3.026, 21.788], [7.098, 3.064, 23.743], [7.101, 8.314, 23.748], [3.603, 0.625, 23.797], [2.388, 9.527, 17.606], [0.465, 1.607, 19.783], [8.224, 6.428, 18.043], [3.602, 4.437, 22.273], [0.102, 9.687, 22.275], [10.453, 7.784, 17.996], [5.578, 8.214, 17.071], [0.102, 3.064, 23.742], [7.101, 0.625, 23.802], [1.852, 3.027, 21.788], [7.019, 0.748, 20.055], [6.922, 4.64, 20.174], [3.603, 5.874, 23.8], [3.042, 0.814, 15.125], [8.851, 8.276, 21.791], [5.354, 0.301, 21.983], [0.634, 5.899, 17.777], [3.986, 7.964, 19.641], [5.351, 5.551, 21.984], [1.316, 3.803, 13.71], [7.101, 9.687, 22.277], [0.736, 5.902, 15.794], [1.853, 7.021, 23.371], [6.419, 9.571, 15.874], [8.772, 4.965, 14.554], [0.387, 2.578, 17.952], [8.851, 0.3, 21.988], [6.891, 2.871, 12.12], [5.352, 1.772, 23.371], [7.114, 7.46, 20.08], [8.852, 1.772, 23.373], [5.351, 7.022, 23.373], [7.1, 5.875, 23.797], [4.633, 2.64, 18.576], [9.402, 9.063, 16.67], [8.441, 9.358, 18.595], [0.102, 0.624, 23.798], [1.853, 1.774, 23.371], [9.971, 5.64, 19.605], [0.042, 9.592, 20.168], [8.276, 4.479, 18.741], [7.1, 4.438, 22.272], [8.8, 2.363, 18.518], [0.103, 4.438, 22.272], [6.165, 2.323, 14.557], [7.888, 7.933, 15.807], [2.277, 1.525, 17.698], [9.033, 0.554, 19.511], [1.855, 5.552, 21.981], [3.657, 4.492, 18.236], [3.598, 8.315, 23.743], [8.851, 3.026, 21.789], [1.343, 0.383, 16.053], [7.064, 4.302, 17.173], [7.589, 2.203, 16.336], [2.624, 6.316, 17.676], [10.473, 0.286, 17.736], [8.028, 8.487, 12.944], [6.69, 6.326, 16.716], [3.881, 4.872, 20.173], [10.235, 2.712, 11.951], [4.136, 10.051, 12.967], [0.853, 7.493, 11.901], [1.671, 4.087, 18.388], [3.684, 7.991, 17.776], [6.592, 5.47, 12.358], [5.403, 6.552, 20.101], [4.028, 3.755, 16.234], [9.897, 4.257, 17.235], [5.126, 5.996, 18.111], [5.721, 0.704, 16.896], [4.102, 1.802, 16.546], [5.0, 4.386, 14.125], [7.894, 6.484, 13.489], [0.315, 2.222, 15.903]]}, "structure_after_r2SCAN": {"cell_angstrom": [10.5, 10.5, 29.0], "elements": "Si O O O O O O O O O Si Si O Si O O O O O Si O O Si Si Si O O Si O O O O O Si Si Si Si O O O Si O Si O O Si O Si O O O O O O O Si Si O O Si O Si Si O O Si O O O O O Si Hf Hf O Hf Hf O O O Hf O Hf O O O O O O O O O O O Hf Hf O O O O O O O O O O O Hf O O O Hf O Hf Hf O Hf O O Hf O Hf Hf O O Hf O O Hf O O Hf Hf O Hf O O O Hf O Hf O O Hf O Ca O O O Zr O O Zr O O Zr O Zr O O O O Zr Ca Zr O", "tags": "0100100000001111101000011001101000111101010101101010101100100110000111101112121222122222222111221122211212211212121112121222111221112121111212211111111111111111111111", "positions_angstrom": [[1.001, 0.464, 6.196], [0.782, 9.227, 9.981], [0.733, 9.462, 5.569], [10.414, 1.648, 5.854], [2.976, 7.806, 10.367], [9.079, 9.995, 8.533], [3.467, 5.588, 7.408], [7.79, 6.24, 5.208], [2.524, 7.428, 5.583], [0.857, 7.606, 7.521], [3.625, 1.691, 6.659], [9.263, 5.832, 5.79], [8.534, -0.11, 15.84], [4.525, 8.279, 10.516], [0.152, 1.207, 9.933], [9.047, 0.385, 11.811], [4.949, 9.086, 14.711], [1.061, 4.887, 7.757], [2.322, 9.611, 12.232], [0.24, 6.236, 8.15], [2.949, 3.075, 7.146], [9.174, 3.035, 7.887], [0.988, 7.881, 5.918], [6.52, 4.187, 11.358], [3.787, 3.111, 10.578], [4.939, 6.402, 5.26], [7.831, 2.153, 5.83], [1.227, 3.474, 12.057], [10.399, 6.443, 9.685], [4.55, 7.909, 7.34], [4.856, 4.076, 11.368], [6.599, 3.22, 7.887], [0.977, 0.293, 7.802], [2.572, 4.368, 8.02], [9.507, 1.685, 10.944], [0.104, 10.357, 9.064], [0.169, 6.152, 11.252], [7.452, 9.32, 10.502], [10.41, 6.859, 5.198], [4.925, 8.433, 12.062], [3.802, 6.824, 6.375], [8.302, 2.247, 10.017], [9.294, 2.764, 6.264], [7.308, 4.481, 9.951], [5.089, 1.95, 5.992], [7.854, 9.8, 12.019], [3.086, 4.074, 9.49], [7.906, 3.385, 8.864], [2.532, 2.659, 11.505], [3.947, 0.714, 7.893], [6.866, 0.21, 13.044], [9.305, 6.053, 7.415], [4.731, 1.963, 9.938], [6.349, 5.993, 7.37], [4.681, 1.275, 12.552], [6.143, 1.706, 13.061], [7.565, 9.588, 8.864], [6.233, 4.165, 5.433], [1.133, 4.857, 11.232], [6.339, 5.727, 5.763], [6.504, 0.295, 8.638], [4.965, 0.58, 9.113], [1.746, 8.587, 11.124], [2.498, 0.951, 5.748], [7.126, 8.416, 7.844], [6.422, 2.822, 6.3], [9.533, 4.225, 5.538], [9.339, 5.909, 12.085], [5.516, 7.304, 9.653], [6.333, 6.198, 14.77], [4.532, 9.816, 9.978], [5.906, 7.376, 8.075], [2.307, 0.028, 19.1], [9.594, 7.545, 19.474], [0.721, 9.328, 15.225], [9.415, 7.003, 23.184], [5.778, 1.596, 19.903], [2.411, 8.257, 21.599], [4.186, 0.355, 19.894], [2.414, 0.283, 21.794], [4.164, 9.669, 22.083], [5.913, 8.257, 21.601], [10.7, 4.329, 15.073], [0.667, 5.853, 23.607], [4.163, 3.046, 23.554], [9.414, 5.531, 21.798], [0.664, 8.293, 23.556], [5.912, 3.007, 21.598], [7.66, 3.045, 23.554], [7.663, 8.296, 23.559], [4.165, 0.606, 23.608], [2.906, 9.456, 17.439], [1.011, 1.55, 19.583], [8.721, 6.376, 17.917], [4.164, 4.418, 22.083], [0.664, 9.668, 22.086], [10.943, 7.729, 17.815], [6.296, 8.166, 16.904], [0.664, 3.045, 23.552], [7.663, 0.606, 23.612], [2.414, 3.008, 21.598], [7.546, 0.774, 19.813], [7.457, 4.516, 20.007], [4.164, 5.856, 23.61], [3.353, 0.74, 14.901], [9.413, 8.258, 21.601], [5.916, 0.282, 21.794], [1.227, 5.904, 17.612], [4.608, 7.968, 19.317], [5.913, 5.532, 21.794], [1.444, 3.835, 13.598], [7.663, 9.668, 22.088], [1.163, 5.881, 15.622], [2.415, 7.003, 23.181], [6.816, 9.341, 15.416], [8.915, 5.13, 14.749], [0.937, 2.573, 17.815], [9.413, 0.281, 21.798], [6.922, 2.776, 12.116], [5.914, 1.753, 23.181], [7.689, 7.293, 20.006], [9.414, 1.754, 23.183], [5.913, 7.003, 23.184], [7.662, 5.856, 23.608], [5.202, 2.549, 18.259], [9.788, 8.94, 16.511], [8.949, 9.274, 18.5], [0.664, 0.606, 23.608], [2.415, 1.755, 23.181], [10.542, 5.604, 19.461], [0.615, 9.551, 19.987], [8.837, 4.418, 18.62], [7.662, 4.419, 22.083], [9.342, 2.329, 18.356], [0.665, 4.419, 22.082], [6.044, 2.37, 14.547], [8.412, 7.748, 15.487], [2.728, 1.473, 17.471], [9.598, 0.499, 19.327], [2.416, 5.533, 21.791], [4.203, 4.462, 18.028], [4.16, 8.296, 23.553], [9.413, 3.007, 21.599], [1.659, 0.37, 15.888], [7.618, 4.154, 17.056], [7.87, 1.977, 16.332], [3.212, 6.31, 17.439], [10.904, 0.218, 17.561], [8.003, 8.517, 12.971], [7.296, 6.127, 16.506], [4.455, 4.816, 19.981], [10.277, 2.716, 11.933], [4.069, 9.943, 13.155], [0.897, 7.444, 11.886], [2.224, 4.076, 18.251], [4.325, 7.995, 17.433], [6.693, 5.372, 12.408], [5.928, 6.523, 19.881], [4.304, 3.766, 16.061], [10.443, 4.278, 17.147], [5.703, 5.92, 17.889], [6.052, 0.489, 16.47], [4.556, 1.771, 16.226], [4.975, 4.63, 14.036], [8.029, 6.494, 13.47], [0.674, 2.224, 15.766]]}, "run_times": ["melt and quench of 2 cells with the learned potential PET-MAD, 64 runs (166 atoms): 1,982 to 6,646 s each on 4 vCPUs (AMD EPYC, Intel Xeon).", "r²SCAN relaxation, 126 runs (166 atoms): 110 to 870 s each on 16 vCPUs (AMD EPYC, Intel Xeon).", "HSE06 single point, 4 runs (166 atoms): 451 to 991 s each on 16 vCPUs (AMD EPYC, Intel Xeon)."]}